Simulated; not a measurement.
{"formula": "Rb3Ca2USe6", "space_group": "C2/m", "property": "refractive index and optical absorption", "method": {"name": "r²SCAN+rVV10 by independent particles, moved to HSE06's gap, without excitons, local fields, phonons or spin–orbit coupling", "program": "dft", "known_error": "We have no test on magnets, and in our tests on 54 other crystals with direct gaps over 1.2 eV, it missed the refractive index measured below the gap by 3% on average."}, "notes": ["In a magnet one shift for all transitions is crude, and those within an ion's own shell, which colour many such crystals, are missing. With uranium, spin–orbit coupling could lower the edge by anything from almost nothing to about 1.2 eV, and no value from this spectrum is corrected for that. If p, d or f levels of uranium form a band edge, spin–orbit coupling mixes them, which can brighten a weak or forbidden transition, though not one that parity forbids, and can shrink the spread between polarisations. r²SCAN+rVV10 misplaces the f levels of uranium, so the transitions from or to them are unreliable.", "Spin–orbit coupling, which is left out, splits a partly filled f shell, and may change the gap and this spectrum markedly.", "The onsets share the error of HSE06's gap. We have no test on such magnets, and in our tests on four magnetic dioxides of actinides HSE06 missed the measured gap by 0.3 eV on average.", "The remaining notes are on the crystal's structure and ground state.", "A partly filled 5f shell has several states in r²SCAN, and a calculation can end in one that is up to 0.1 eV per atom above the lowest, with another gap and another ranking of the magnetic orders.", "The ground state's moments on uranium are the spins alone, without the orbital moments that spin–orbit coupling brings. The real moments on uranium, and their order, may be quite different, or they may vanish.", "r²SCAN puts the filled 5f levels of uranium too high and the empty ones too low, so the real gap may be much wider than r²SCAN's.", "With spin–orbit coupling a gap in r²SCAN+rVV10 is usually too narrow, so it needn't be nearer the real one than the gap without.", "r²SCAN+rVV10 can choose the wrong magnetic order, or give one to a crystal that really has none."], "caution": "The crystal's structure or ground state is in some doubt; see the notes after the results.", "structure": {"cell": {"a": 7.368, "b": 12.751, "c": 8.228, "beta": 107.3}, "sites": [["Rb", "2a", 0, 0, 0], ["Rb", "4g", 0, 0.3266, 0], ["Ca", "4h", 0, 0.166, 0.5], ["U", "2d", 0, 0.5, 0.5], ["Se", "4i", 0.2543, 0, 0.6995], ["Se", "8j", 0.2223, 0.3432, 0.6967]], "relaxed_in": "r²SCAN+rVV10", "starting_structure": "a calculated one from the Alexandria database"}, "values": {"refractive_index_at_long_wavelengths": 2.2, "electronic_permittivity": 4.83, "refractive_index_at_589_nm": 2.36, "refractive_index_at_589_nm_by_polarisation": {"perpendicular to the ab plane": 2.27, "at 6° from b": 2.39, "at 6° from a": 2.4}, "birefringence_at_long_wavelengths": 0.078, "birefringence_at_589_nm": 0.123, "abbe_number": null, "onset_of_direct_absorption_at_1_per_μm_eV": 2.79, "onset_above_band_gap_eV": 0.37, "onset_of_direct_absorption_at_10_per_μm_eV": 2.92, "direct_absorption_at_589_nm_per_μm": 0, "efficiency_of_an_ideal_solar_cell_0.5_μm_thick_by_direct_absorption_percent": 6.6}, "ground_state": {"method": "r²SCAN+rVV10", "program": "dft", "energy_above_hull_meV_per_atom": 0, "magnetic_order": "antiferromagnetic"}, "notes_on_the_results": {"notes": ["Every transition is moved up by 1.01 eV, which makes the least direct gap 2.45 eV, as in HSE06. The band gap in HSE06 is 2.41 eV, and without phonons nothing is absorbed between the two.", "The transition across r²SCAN+rVV10's least direct gap is forbidden or nearly so: its Kane energy 2|p|²/m is under 0.01 eV. The first transition at that point whose mean Kane energy is 1 eV or more lies 2.62 eV higher.", "Direct absorption that is under 1 per μm, but can still matter in a thick piece, begins at the least direct gap of 2.45 eV.", "Some polarisation reaches 1 per μm at 2.76 eV, and at 2.85 eV all of them do, a spread of 0.09 eV. The first polarisation lies at 24° from c and the last at 37° from b, 89° apart.", "Up to 9 eV, the mean ε₂, smoothed by 0.1 eV, has peaks of 3.2 at 4.0 eV, 5.4 at 5.7 eV and 5.9 at 8.5 eV.", "The mean index rises by 0.1837 from 656 to 486 nm, for an Abbe number of 7.4, which doesn't count, since the crystal absorbs at or near those wavelengths.", "Sunlight (AM1.5G) offers 7.3 mA/cm² above the band gap of 2.41 eV, of which a film 500 nm thick on a mirror, with no reflection at its front, absorbs 3.4. With only the radiative loss of a perfect absorber with that gap, a film's efficiency would be 6.6%.", "The remaining notes are on the crystal's structure and ground state.", "The spins lie 7.4 Å or more apart and hardly couple, so they would be paramagnetic at all but the lowest temperatures.", "The ground state's band edges weren't searched for again with spin–orbit coupling, so its gap with that may be too wide."]}, "run_times": {"this_property": ["HSE06 single point with band energies, 2 runs (24 atoms, 12 k-points, bands at 6 k-points, spin-polarised): 20 to 22 min each on 32 vCPUs (Intel Xeon).", "PBEsol+U single point, 2 runs (24 atoms, 4 k-points, spin-polarised): 32 s to 7.9 min each on 4 vCPUs (Intel Xeon).", "PBEsol+U search for the lowest filling of the orbitals (24 atoms, 4 k-points, spin-polarised, light settings): 7.7 min on 4 vCPUs (Intel Xeon).", "r²SCAN+rVV10 single point with independent-particle optics, 2 runs (24 atoms, 72 k-points, spin-polarised): 2.9 min (1 k-point for the optics, 82 empty bands) and 2.7 h (173 empty bands, k·p interpolation between the k-points) on 16 vCPUs (Intel Xeon).", "Together these used 68 vCPU-hours."]}}